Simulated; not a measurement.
{"formula": "Y4TeSe5", "space_group": "C2/m", "property": "refractive index and optical absorption", "method": {"name": "r²SCAN+rVV10 by independent particles, moved to HSE06's gap, without excitons, local fields, phonons or spin–orbit coupling", "program": "dft", "known_error": "In our tests on 54 crystals with direct gaps over 1.2 eV, it missed the refractive index measured below the gap by 3% on average, while Abbe numbers were about a quarter too high, and absorption near the edge was often only half the measured."}, "notes": ["If p, d or f levels of Te form a band edge, spin–orbit coupling mixes them, which can brighten a weak or forbidden transition, though not one that parity forbids, and can shrink the spread between polarisations."], "caution": "Some of these results are doubtful; see the notes after them.", "values": {"refractive_index_at_long_wavelengths": 2.59, "electronic_permittivity": 6.71, "refractive_index_at_589_nm": 2.83, "refractive_index_at_589_nm_by_polarisation": {"at 33° from c": 2.72, "along b": 2.88, "at 15° from a": 2.89}, "birefringence_at_long_wavelengths": 0.135, "birefringence_at_589_nm": 0.166, "abbe_number": null, "onset_of_direct_absorption_at_1_per_μm_eV": 2.36, "onset_above_band_gap_eV": 1.53, "onset_of_direct_absorption_at_10_per_μm_eV": 3.2, "direct_absorption_at_589_nm_per_μm": 0.36, "efficiency_of_an_ideal_solar_cell_0.5_μm_thick_by_direct_absorption_percent": 10.9}, "structure": {"cell": {"a": 17.899, "b": 4.146, "c": 8.46, "beta": 107.97}, "sites": [["Y", "4i", 0.1863, 0, 0.1313], ["Y", "4i", 0.4922, 0, 0.7244], ["Te", "2a", 0, 0, 0], ["Se", "2c", 0, 0, 0.5], ["Se", "4i", 0.3324, 0, 0.66], ["Se", "4i", 0.341, 0, 0.1259]], "relaxed_in": "r²SCAN+rVV10", "starting_structure": "a calculated one from the Alexandria database"}, "ground_state": {"method": "r²SCAN+rVV10", "program": "dft", "energy_above_hull_meV_per_atom": 97, "magnetic_order": "none"}, "notes_on_the_results": {"notes": ["Every transition is moved up by 0.39 eV, which makes the least direct gap 0.83 eV, as in HSE06. That is also its band gap.", "The transition across r²SCAN+rVV10's least direct gap, at Γ, is weak: its Kane energy 2|p|²/m is 0.03 eV, as a mean over polarisations. The first transition at that point whose mean Kane energy is 1 eV or more lies 1.62 eV higher.", "Direct absorption that is under 1 per μm, but can still matter in a thick piece, begins at the least direct gap of 0.83 eV.", "Some polarisation reaches 1 per μm at 1.26 eV, but from 1.31 to 2.17 eV none does, and only at 3.10 eV do they all. The first polarisation lies along b and the last nearly perpendicular to the bc plane, 90° apart. In between, the strongest absorption falls back to 0.50 per μm, at 2.09 eV.", "Up to 8 eV, the mean ε₂, smoothed by 0.1 eV, has peaks of 0.23 at 1.3 eV and 11 at 4.1 eV.", "Light of 589 nm lies above the direct gap, so the index there is the real part of a complex one, which we haven't tested and which can change fast with the wavelength. The mean index rises by 0.2790 from 656 to 486 nm, for an Abbe number of 6.6, which doesn't count, since the crystal absorbs at or near those wavelengths.", "Sunlight (AM1.5G) offers 53.0 mA/cm² above the band gap of 0.83 eV, of which a film 500 nm thick on a mirror, with no reflection at its front, absorbs 22.8. With only the radiative loss of a perfect absorber with that gap, a film's efficiency would be 10.9%.", "Spin–orbit coupling, which is left out, narrows the least direct gap by 0.11 eV, and may move the onsets by as much.", "A weaker band lies below the main absorption, and the onset at 1 per μm may be either's.", "The onsets share the error of HSE06's gap. In our tests on 27 semiconductors to which it gave under 1 eV, HSE06 missed the measured gap by 0.2 eV on average.", "The remaining notes are on the crystal's structure and ground state.", "In r²SCAN+rVV10, a gap as narrow as this crystal's is often half the real one, or less."]}, "run_times": {"this_property": ["HSE06 single point with band energies (10 atoms, 80 k-points, bands at 2 k-points): 35 s on 16 vCPUs (AMD EPYC).", "r²SCAN+rVV10 single point with independent-particle optics (10 atoms, 135 k-points, 143 bands, k·p interpolation between the k-points): 41 s on 16 vCPUs (Intel Xeon).", "r²SCAN+rVV10 single point with independent-particle optics (10 atoms, 135 k-points, 1 k-point for the optics, 34 empty bands): 17 s on 16 vCPUs (AMD EPYC).", "Together these used 25 vCPU-minutes."]}}